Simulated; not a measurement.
{"formula": "HfRu", "space_group": "Pm-3m", "property": "relaxed structure and ground state", "method": {"name": "PBE", "program": "dft", "in_general": "The crystal is relaxed with density functional theory in a plane-wave PAW code, using PBE, a GGA functional, with spin. DFT starts from a learned potential's guess (PET-MAD or PET-OMat) where that lies near the starting structure, and from the starting structure too where the guess goes far. A few collinear magnetic orders are tried wherever a moment survives, and the relaxation keeps the starting symmetry unless such an order lowers it. All this is at 0 K, for perfectly ordered crystals, without zero-point energy, spin–orbit coupling, a Hubbard U or long-range dispersion forces."}, "values": {"volume_Å3_per_atom": 17.13, "density_g_per_cm3": 13.55, "formation_energy_eV_per_atom": -0.768, "band_gap_eV": 0.0, "magnetic_order": "none"}, "structure": {"cell": {"a": 3.248}, "sites": [["Hf", "1a", 0, 0, 0], ["Ru", "1b", 0.5, 0.5, 0.5]], "relaxed_in": "PBE", "starting_structure": "a measured one from the Crystallography Open Database", "before_relaxation": {"space_group": "Pm-3m", "cell": {"a": 3.233}, "sites": [["Hf", "1a", 0, 0, 0], ["Ru", "1b", 0.5, 0.5, 0.5]]}}, "measured": ["Measured at an unlisted temperature: a = 3.233 Å (Moscow university chemistry bulletin 27, 96, 1972; COD 1538250). The relaxed volume is 1.4% larger."], "notes_on_the_results": {"notes": ["Relaxed HfRu: space group Pm-3m, 2 atoms in the primitive cell, 17.13 Å³ per atom, 13.55 g/cm³", "Neighbours: Hf has 8 Ru at 2.81 Å and 6 Hf at 3.25 Å. Ru has 8 Hf at 2.81 Å and 6 Ru at 3.25 Å.", "Formation energy: −0.768 eV per atom, from hcp Hf (space group P6_3/mmc) and hcp Ru (space group P6_3/mmc).", "Magnetism: no moments. No lower state came from starting with parallel spins.", "Band gap (PBE): none, so it is a metal. Its electrons could fill whole bands, but these overlap the next by at least 1.58 eV. The density of states at the Fermi level, averaged over about 0.1 eV, is 0.20 per eV per atom."]}, "run_times": {"this_calculation": ["PBE single point, 4 runs (2 atoms): from 4 s (256 k-points, spin-polarised) to 4 s (1,458 k-points, spin-polarised, light settings) on 4 vCPUs (AMD EPYC), summing to 16 s.", "PBE relaxation, 2 runs (2 atoms, 5 steps): 7 s (2,916 k-points) and 8 s (6,912 k-points) on 4 vCPUs.", "PBE single point with band energies (2 atoms, 1,372 k-points, bands at 204 k-points): 3 s on 4 vCPUs (AMD EPYC).", "Together these used 2.3 vCPU-minutes."]}}